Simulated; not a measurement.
{"formula": "Sr2VO4", "space_group": "Pna2_1", "property": "electric field gradients and quadrupole couplings", "method": {"name": "r²SCAN+U (U = 1 eV on V)", "program": "dft", "known_error": "In our tests on 74 crystals, none a known magnet or with a U, 83 quadrupole couplings lay typically 10% from the measured ones, but small ones can be far off, and in four salts with nearly degenerate d orbitals Fe's Mössbauer splittings were mostly 1.6 to 3 times too large."}, "notes": ["The gradients are for atoms at rest. Vzz is the tensor's principal value of largest size. A coupling is the size of eQVzz/h, for the isotope's tabulated quadrupole moment Q (Stone, IAEA, INDC(NDS)-0833, 2021). A site's number counts its element's sites in the structure's order.", "The gradients are those of the magnetic state, whose order, uneven filling of the orbitals or slight distortion can give a site a gradient or an asymmetry that the structure's symmetry forbids. Where it makes a site's atoms differ, the largest is given. An NQR line leaves out the hyperfine field of that order, which would split it.", "The remaining notes are on the crystal's structure and ground state.", "A crystal with this formula and space group has been made, but this one began from another, predicted structure, and needn't have the same arrangement of atoms.", "r²SCAN+U can choose the wrong magnetic order, or give one to a crystal that really has none.", "A U can give moments to a compound with one d electron that really has none, as it does the metal SrVO₃, and VO₂, whose ions really pair."], "caution": "Some of these results are doubtful; see the notes after them.", "structure": {"cell": {"a": 14.03, "b": 5.805, "c": 10.136}, "sites": [["Sr", "4a", 0.0494, 0.2311, 0], ["Sr", "4a", 0.1205, 0.1903, 0.357], ["Sr", "4a", 0.1302, 0.7291, 0.778], ["Sr", "4a", 0.205, 0.6918, 0.1333], ["V", "4a", 0.0283, 0.2755, 0.6471], ["V", "4a", 0.2227, 0.6973, 0.4886], ["O", "4a", 0.012, 0.0647, 0.7693], ["O", "4a", 0.0274, 0.4694, 0.2173], ["O", "4a", 0.046, 0.7836, 0.0046], ["O", "4a", 0.1222, 0.8639, 0.5362], ["O", "4a", 0.1385, 0.3852, 0.5846], ["O", "4a", 0.1992, 0.1398, 0.1315], ["O", "4a", 0.209, 0.4501, 0.9251], ["O", "4a", 0.2426, 0.5073, 0.3536]], "relaxed_in": "r²SCAN+U (U = 1 eV on V)", "starting_structure": "a calculated one from the Open Quantum Materials Database"}, "values": {"sites": {"Sr1": {"Vzz_1e21_V_per_m2": -8.01, "asymmetry": 0.87, "isotope": "87Sr", "quadrupole_coupling_size_MHz": 59.1, "highest_NQR_line_MHz": 9.21}, "Sr2": {"Vzz_1e21_V_per_m2": 6.32, "asymmetry": 0.25, "isotope": "87Sr", "quadrupole_coupling_size_MHz": 46.6, "highest_NQR_line_MHz": 7.73}, "Sr3": {"Vzz_1e21_V_per_m2": -5.17, "asymmetry": 0.12, "isotope": "87Sr", "quadrupole_coupling_size_MHz": 38.1, "highest_NQR_line_MHz": 6.35}, "Sr4": {"Vzz_1e21_V_per_m2": 5.14, "asymmetry": 0.44, "isotope": "87Sr", "quadrupole_coupling_size_MHz": 37.9, "highest_NQR_line_MHz": 6.22}, "V1": {"Vzz_1e21_V_per_m2": -4.51, "asymmetry": 0.66, "Vzz_axis": "at 64° to its shortest bond (to O)", "isotope": "51V", "quadrupole_coupling_size_MHz": 5.67, "highest_NQR_line_MHz": 1.16}, "V2": {"Vzz_1e21_V_per_m2": -3.75, "asymmetry": 0.35, "Vzz_axis": "at 64° to its shortest bond (to O)", "isotope": "51V", "quadrupole_coupling_size_MHz": 4.72, "highest_NQR_line_MHz": 0.999}, "O1": {"Vzz_1e21_V_per_m2": -1.2, "asymmetry": 0.94, "isotope": "17O", "quadrupole_coupling_size_MHz": 0.742, "highest_NQR_line_MHz": 0.198}, "O2": {"Vzz_1e21_V_per_m2": -2.36, "asymmetry": 0.85, "isotope": "17O", "quadrupole_coupling_size_MHz": 1.46, "highest_NQR_line_MHz": 0.396}, "O3": {"Vzz_1e21_V_per_m2": -3.4, "asymmetry": 0.27, "isotope": "17O", "quadrupole_coupling_size_MHz": 2.11, "highest_NQR_line_MHz": 0.623}, "O4": {"Vzz_1e21_V_per_m2": -2.42, "asymmetry": 0.65, "isotope": "17O", "quadrupole_coupling_size_MHz": 1.5, "highest_NQR_line_MHz": 0.42}, "O5": {"Vzz_1e21_V_per_m2": -2.44, "asymmetry": 0.78, "isotope": "17O", "quadrupole_coupling_size_MHz": 1.51, "highest_NQR_line_MHz": 0.414}, "O6": {"Vzz_1e21_V_per_m2": -4.82, "asymmetry": 0.31, "isotope": "17O", "quadrupole_coupling_size_MHz": 2.98, "highest_NQR_line_MHz": 0.879}, "O7": {"Vzz_1e21_V_per_m2": 2.41, "asymmetry": 0.83, "isotope": "17O", "quadrupole_coupling_size_MHz": 1.49, "highest_NQR_line_MHz": 0.405}, "O8": {"Vzz_1e21_V_per_m2": -2.03, "asymmetry": 0.55, "isotope": "17O", "quadrupole_coupling_size_MHz": 1.26, "highest_NQR_line_MHz": 0.358}}}, "ground_state": {"method": "r²SCAN+U", "program": "dft", "energy_above_hull_meV_per_atom": 8, "magnetic_order": "antiferromagnetic"}, "notes_on_the_results": {"notes": ["By Löwdin's projections, V1's d orbitals hold 3.31 electrons, and dxy + dx²−y² − (dxz + dyz)/2 − dz² is −0.46, with z along the axis of Vzz; V2's d orbitals hold 3.28 electrons, and dxy + dx²−y² − (dxz + dyz)/2 − dz² is −0.41, with z along the axis of Vzz. These counts move charge from anions to cations, so they compare only between sites with like neighbours, and to about 0.03 electron. A positive imbalance makes Vzz more positive, but uneven p orbitals, which aren't counted, often outweigh it.", "Where the asymmetry is near 1, Vzz's sign and axis say little.", "The remaining notes are on the crystal's structure and ground state.", "Another structure of this formula, a measured one (COD 1008477) in space group I4/mmm, lies 8 meV per atom below the crystal.", "The electrons with a U may settle in several states, and this is the lowest that a search found in this cell."]}, "run_times": {"this_property": ["r²SCAN+U single point with electric field gradients (56 atoms, 48 k-points, spin-polarised): 4.4 min on 16 vCPUs (AMD EPYC).", "r²SCAN+U single point (56 atoms, 48 k-points, spin-polarised): 4.8 min on 16 vCPUs (AMD EPYC).", "Together these used 2.5 vCPU-hours."]}}